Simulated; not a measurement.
{"formula": "AgInSe2", "space_group": "R-3m", "property": "Bader charges", "method": {"name": "r²SCAN, with Bader's analysis of the density", "program": "our DFT code", "known_error": "In our tests on over 100 crystals, our DFT code's and VASP's mean charges of an element differed by 0.01 e in the median, and by about 0.3 e at most, in perchlorates, where our DFT code's match a calculation with all the electrons."}, "notes": ["A Bader charge is not an oxidation state: in a salt it's usually smaller, and in an alloy it also counts how the atoms share the space.", "Our own script averages the atoms' charges, and gives any maximum of the density on a bond between two like atoms of a non-metal or metalloid to those atoms.", "Electrons between the atoms, as in an electride, count as an atom's unless the density has a maximum there.", "The remaining notes are on the crystal's structure and ground state.", "A real form can lie above another if it is made at high pressure or temperature. DFT can also misrank two forms, as r²SCAN puts rutile above anatase, and hcp Co above bcc.", "r²SCAN puts Cu's and Ag's filled d levels too high, so such a compound's gap is typically 0.6 to 1.1 eV too narrow, and can close."], "structure": {"cell": {"a": 3.964, "c": 19.891}, "sites": [["Ag", "3a", 0, 0, 0], ["In", "3b", 0, 0, 0.5], ["Se", "6c", 0, 0, 0.2464]], "relaxed_in": "r²SCAN", "starting_structure": "a calculated one from the Materials Project"}, "values": {"mean_charges_e": {"Ag": 0.44, "In": 1.21, "Se": -0.83}, "mean_basin_volumes_Å3": {"Ag": 19.5, "In": 17.0, "Se": 26.9}}, "ground_state": {"method": "r²SCAN", "program": "our DFT code", "energy_above_hull_meV_per_atom": 66, "magnetic_order": "none"}, "notes_on_the_results": {"notes": ["The remaining notes are on the crystal's structure and ground state.", "The crystal lies 66 meV per atom above another structure of this formula, a measured one (COD 1509409) in space group I-42d."]}, "run_times": {"this_property": ["Our DFT code, r²SCAN single point with Bader charges (4 atoms, 2,704 k-points): 26 s on 4 vCPUs (AMD EPYC)."]}}